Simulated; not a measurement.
{"property": "binding energies and charge levels of a defect pair", "host": "α-Al₂O₃", "formula": "Al2O3", "space_group": "R-3c", "defect": "Ti on a site of Al next to Zr on a site of Al", "symbol": "Ti_Al–Zr_Al", "method": "The defects' values and the gaps are calculated by DFT, and not measured. The main ones are the hybrid HSE06's, with PBE0's and r²SCAN's beside them where those were obtained. The program is the DFT code, a plane-wave PAW code, at 420 eV, with one mean-value k-point in each supercell. In every functional the cell is held at r²SCAN's lattice, and the host's sites and the distances between them are r²SCAN's. At each charge r²SCAN relaxed many starts in the small cell (sites, bonds made or broken, spins and random moves), and the best of those in the main cell. HSE06 then relaxed the best few at the charges that might be stable, with further starts where a carrier might settle on one atom. PBE0, whose gap is wider, relaxed HSE06's lowest states again. Charged cells have Kumagai and Oba's correction (Phys. Rev. B 89, 195205), by our own code, with the static permittivity. Band edges are the perfect crystal's in the same functional, a hybrid's from a coarse mesh plus r²SCAN's change to a fine one, and they aren't shifted to the measured gap. As a check of the size, r²SCAN's lowest structures were relaxed again in the large cell. There is no spin–orbit coupling, dispersion term or vibrational energy. Each run's spin is collinear and fixed. Open shells with no net spin were tried only on dangling bonds in a covalent crystal, or where some moments had turned over by themselves. Holes on separate anions were mostly tried only with parallel spins, so their net spin is undecided.", "known_error": "Against 60 measured levels of pairs, most of them in Si and none a deep one in an oxide, this method's HSE06 missed by 0.09 eV on average and by at most 0.42, so close levels or spins may be in the wrong order, and 14 of the 60 came out metastable or at or beyond a band's edge. Against 18 measured binding energies HSE06 missed by 0.21 eV on average and by at most 0.74, nearly always binding too strongly. Other functionals' values weren't checked against measurements. Levels in wide-gap oxides and nitrides are probably less sure, since they move with the share of exact exchange. The large cell moved about 95% of r²SCAN's levels and bindings by 0.09 eV or less, though it tends to move a layered host's further. Searching 61 defects again, with three times the random moves, found a lower state in HSE06 for 5 of them, by 0.2 to 0.5 eV, and at 7 of 183 stable charges.", "definitions": "The two parts are nearest neighbours of their kinds of site, and an interstitial lies beside its partner or on an atom beside it. A binding energy is the separate parts' energy less the pair's, so it's positive where they attract. At a fixed charge the parts share it in the cheapest way that their counted states allow, which may leave a hole (h⁺) or an electron (e⁻) to the crystal. At a given Fermi level each has its own stable charge, and electrons come and go at that level. A neutral defect is the lowest of its neutral state and its charged ones with their carriers given to the crystal, at the band's edge or self-trapped. Each charge has the lowest sites, shape and spin that were found for it, so a level may join states on unlike sites. Levels are thermodynamic. Stable charges, structures and unlabelled values are HSE06's. A level at or just beyond an edge is of a localised state, and may lie inside the real gap, above all where HSE06's is too narrow. Another functional's values are for the same charges, from its own valence band, and may lie outside its own gap. They're left out where no such state was obtained in it, or its lowest isn't counted. A state isn't counted if a carrier has over 30% of its weight spread on the far half of the atoms, so shallow, hydrogen-like levels are missing, and such a donor or acceptor shows as charged across the gap. Nor is one in which the host breaks down at an extreme charge, by joining its anions with more holes than the parts bring or by further atoms leaving their sites, though most that have a milder charge's shape do count, as do most pairs with v_O at +2. Such states weren't searched in full. A state's energy is its cell's less the perfect cell's, with its electrons exchanged at the valence band's top and no reservoir for its atoms. Its nearest atoms are in Å from its middle. An atom's moment is the spin in its share of the cell, which can be a neighbour's dangling bond's. A small v is a vacancy.", "notes_with_values_in_HSE06_unless_they_name_another_method": ["Some of these results are doubtful; see the notes after them."], "band_gap_eV": {"HSE06": 8.11, "PBE0": 8.86, "r2SCAN": 7.14}, "binding_energies": {"at_fixed_charge": [{"reaction": "Ti_Al(+1) + Zr_Al(+1) → Ti_Al–Zr_Al(+2)", "binding_eV": {"HSE06": -0.35, "PBE0": -0.35, "r2SCAN": -0.33, "r2SCAN_in_the_large_cell": -0.3}}, {"reaction": "Ti_Al(0) + Zr_Al(+1) → Ti_Al–Zr_Al(+1)", "binding_eV": {"HSE06": 0.13, "PBE0": 0.12, "r2SCAN": 0.23, "r2SCAN_in_the_large_cell": 0.26}}, {"reaction": "Ti_Al(0) + Zr_Al(0) → Ti_Al–Zr_Al(0)", "binding_eV": {"HSE06": 1.22, "PBE0": 1.21, "r2SCAN": 1.45, "r2SCAN_in_the_large_cell": 1.47}}, {"reaction": "Ti_Al(-1) + Zr_Al(0) → Ti_Al–Zr_Al(-1)", "binding_eV": {"HSE06": 1.07, "PBE0": 1.05, "r2SCAN": 1.45, "r2SCAN_in_the_large_cell": 1.46}}, {"reaction": "Ti_Al(-1) + Zr_Al(-1) → Ti_Al–Zr_Al(-2)", "binding_eV": {"HSE06": 0.69, "PBE0": 0.67, "r2SCAN": 1.11, "r2SCAN_in_the_large_cell": 1.13}}], "by_fermi_level_in_HSE06": [{"fermi_level": "the valence band's top", "reaction": "Ti_Al(+1) + Zr_Al(+1) → Ti_Al–Zr_Al(+2)", "binding_eV": {"HSE06": -0.35}}, {"fermi_level": "mid-gap", "reaction": "Ti_Al(+1) + Zr_Al(+1) + e⁻ → Ti_Al–Zr_Al(+1)", "binding_eV": {"HSE06": 0.11}}, {"fermi_level": "the conduction band's bottom", "reaction": "Ti_Al(-1) + Zr_Al(-1) → Ti_Al–Zr_Al(-2)", "binding_eV": {"HSE06": 0.69}}], "between_neutral_defects_in_HSE06": {"binding_eV": {"HSE06": 1.22}, "with_their_carriers_in_the_crystal": []}, "further_apart_in_r2SCAN": {"charge": 2, "about": "Some pairings beyond nearest neighbours, on the nearest pair's kinds of site, each relaxed once at its spin, with no search. A negative energy means that it's bound more strongly.", "pairings": [{"sites_apart_Å": 3.85, "energy_above_the_nearest_pair_eV": {"r2SCAN": 0.06}}]}}, "stable_charges_in_HSE06": [2, 1, 0, -1, -2], "charge_transition_levels": [{"transition": "(+2/+1)", "above_valence_band_eV": {"HSE06": 3.59, "PBE0": 3.98, "r2SCAN": 3.05, "r2SCAN_in_the_large_cell": 3.05}, "below_conduction_band_in_HSE06_eV": 4.51}, {"transition": "(+1/0)", "above_valence_band_eV": {"HSE06": 5.04, "PBE0": 5.44, "r2SCAN": 4.19, "r2SCAN_in_the_large_cell": 4.2}, "below_conduction_band_in_HSE06_eV": 3.06}, {"transition": "(0/-1)", "above_valence_band_eV": {"HSE06": 6.4, "PBE0": 6.79, "r2SCAN": 5.53, "r2SCAN_in_the_large_cell": 5.54}, "below_conduction_band_in_HSE06_eV": 1.71}, {"transition": "(-1/-2)", "above_valence_band_eV": {"HSE06": 7.76, "PBE0": 8.15, "r2SCAN": 6.91, "r2SCAN_in_the_large_cell": 6.89}, "below_conduction_band_in_HSE06_eV": 0.35}], "parts_alone": {"Ti_Al": {"stable_charges_in_HSE06": [1, 0, -1], "charge_transition_levels": [{"transition": "(+1/0)", "above_valence_band_eV": {"HSE06": 4.07, "PBE0": 4.45, "r2SCAN": 3.61, "r2SCAN_in_the_large_cell": 3.61}, "below_conduction_band_in_HSE06_eV": 4.04}, {"transition": "(0/-1)", "above_valence_band_eV": {"HSE06": 6.25, "PBE0": 6.63, "r2SCAN": 5.53, "r2SCAN_in_the_large_cell": 5.52}, "below_conduction_band_in_HSE06_eV": 1.86}]}, "Zr_Al": {"stable_charges_in_HSE06": [1, 0, -1], "charge_transition_levels": [{"transition": "(+1/0)", "above_valence_band_eV": {"HSE06": 6.14, "PBE0": 6.52, "r2SCAN": 5.41, "r2SCAN_in_the_large_cell": 5.41}, "below_conduction_band_in_HSE06_eV": 1.97}, {"transition": "(0/-1)", "above_valence_band_eV": {"HSE06": 7.37, "PBE0": 7.77, "r2SCAN": 6.57, "r2SCAN_in_the_large_cell": 6.56}, "below_conduction_band_in_HSE06_eV": 0.73}]}}, "states": [{"method": "HSE06", "charge": 2, "stable_for_fermi_levels_eV": [0.0, 3.59], "net_spin_μB": 0, "structure": "One Zr lies on a 6-fold site of Al, with 6 O at 1.95 to 2.17 Å. One Ti lies on a 6-fold site of Al, with 6 O at 1.86 to 2.03 Å. Those two atoms are 3.64 Å apart.", "energy_eV": {"HSE06": -5615.271}, "of_which_Kumagai_Oba_correction_eV": 1.12, "nearest_atoms": ["Zr 0.00 1.40 1.16", "Ti 0.00 -1.40 -1.16", "O -0.92 -2.78 -0.33", "O 1.68 -1.48 -0.34", "O -0.82 0.10 -0.38", "O 0.85 3.02 1.85", "O -1.84 1.26 1.85", "O 1.00 -0.17 1.83", "O 0.76 -2.64 -2.52", "O -1.47 -1.41 -2.53", "O 0.72 -0.09 -2.54", "O -0.71 2.69 -0.39", "O 1.49 1.32 -0.38"]}, {"method": "HSE06", "charge": 1, "stable_for_fermi_levels_eV": [3.59, 5.04], "net_spin_μB": 1, "structure": "One Ti lies on a 6-fold site of Al, with 6 O at 1.90 to 2.08 Å. One Zr lies on a 6-fold site of Al, with 6 O at 1.98 to 2.15 Å. Those two atoms are 2.86 Å apart. Its largest moments, in μB, are 0.81 on Ti.", "energy_eV": {"HSE06": -5611.678}, "of_which_Kumagai_Oba_correction_eV": 0.397, "nearest_atoms": ["Ti 1.20 0.72 0.32", "Zr -1.20 -0.72 -0.32", "O 0.37 2.21 1.14", "O 2.93 0.53 1.16", "O -0.38 -2.35 -1.08", "O -0.26 0.82 -1.16", "O -3.03 -0.61 -1.08", "O 0.22 -0.78 1.25", "O 1.90 -0.61 -1.07", "O 1.93 2.00 -1.10", "O -2.00 0.57 1.17", "O -1.96 -2.06 1.17"], "next_state_found": {"method": "HSE06", "higher_by_eV": {"HSE06": 0.08}, "net_spin_μB": 1, "structure": "One Ti lies on a 6-fold site of Al, with 6 O at 1.93 to 2.06 Å. One Zr lies on a 6-fold site of Al, with 6 O at 1.98 to 2.15 Å. Those two atoms are 3.62 Å apart. Its largest moments, in μB, are 0.87 on Ti."}}, {"method": "HSE06", "charge": 0, "stable_for_fermi_levels_eV": [5.04, 6.4], "net_spin_μB": 2, "structure": "One Ti lies on a 6-fold site of Al, with 6 O at 1.99 to 2.11 Å. One Zr lies on a 6-fold site of Al, with 6 O at 2.00 to 2.18 Å. Those two atoms are 2.64 Å apart. Its largest moments, in μB, are 1.33 on Ti and 0.31 on Zr.", "energy_eV": {"HSE06": -5606.636}, "of_which_Kumagai_Oba_correction_eV": 0, "nearest_atoms": ["Ti 1.11 0.66 0.26", "Zr -1.11 -0.66 -0.26", "O 0.35 2.28 1.13", "O -0.27 0.86 -1.26", "O -0.39 -2.34 -1.09", "O 0.23 -0.82 1.32", "O 2.92 0.52 1.15", "O -3.00 -0.57 -1.10", "O 1.92 -0.63 -1.14", "O 1.93 2.01 -1.14", "O -2.02 0.59 1.18", "O -1.97 -2.06 1.18"], "next_state_found": {"method": "HSE06", "higher_by_eV": {"HSE06": 0.27}, "net_spin_μB": 0, "structure": "One Ti lies on a 6-fold site of Al, with 6 O at 1.92 to 2.11 Å. One Zr lies on a 6-fold site of Al, with 6 O at 2.00 to 2.20 Å and 1 Ti at 2.59 Å. Those two atoms are 2.59 Å apart."}}, {"method": "HSE06", "charge": -1, "stable_for_fermi_levels_eV": [6.4, 7.76], "net_spin_μB": 1, "structure": "One Ti lies on a 6-fold site of Al, with 6 O at 2.01 to 2.17 Å and 1 Zr at 2.49 Å. One Zr lies on a 6-fold site of Al, with 6 O at 2.05 to 2.23 Å and 1 Ti at 2.49 Å. Those two atoms are 2.49 Å apart. Its largest moments, in μB, are 0.82 on Ti.", "energy_eV": {"HSE06": -5600.241}, "of_which_Kumagai_Oba_correction_eV": -0.043, "nearest_atoms": ["Ti -1.05 0.64 0.22", "Zr 1.05 -0.64 -0.22", "O -0.27 -0.81 1.38", "O -0.36 2.30 1.12", "O 0.24 0.90 -1.32", "O 0.36 -2.36 -1.10", "O -1.96 -0.62 -1.16", "O -2.94 0.52 1.15", "O 2.04 0.60 1.21", "O 3.01 -0.53 -1.12", "O -1.95 2.04 -1.16", "O 1.96 -2.07 1.22"], "next_state_found": {"method": "HSE06", "higher_by_eV": {"HSE06": 0.12}, "net_spin_μB": 3, "structure": "One Ti lies on a 6-fold site of Al, with 6 O at 2.05 to 2.15 Å and 1 Zr at 2.55 Å. One Zr lies on a 6-fold site of Al, with 6 O at 2.02 to 2.22 Å and 1 Ti at 2.55 Å. Those two atoms are 2.55 Å apart. Its largest moments, in μB, are 1.68 on Ti, 0.69 on Zr, 0.10 on O and 0.10 on O."}}, {"method": "HSE06", "charge": -2, "stable_for_fermi_levels_eV": [7.76, 8.11], "net_spin_μB": 0, "structure": "One Ti lies on a 6-fold site of Al, with 6 O at 2.01 to 2.23 Å and 1 Zr at 2.37 Å. One Zr lies on a 6-fold site of Al, with 6 O at 2.06 to 2.27 Å and 1 Ti at 2.37 Å. Those two atoms are 2.37 Å apart.", "energy_eV": {"HSE06": -5592.484}, "of_which_Kumagai_Oba_correction_eV": 0.286, "nearest_atoms": ["Ti -0.01 -1.17 0.19", "Zr 0.01 1.17 -0.19", "O -0.86 0.16 1.44", "O 0.90 -0.27 -1.37", "O 1.81 -1.50 1.12", "O -1.55 -1.48 -1.21", "O -1.89 1.49 -1.09", "O 1.58 1.49 1.27", "O -1.04 -2.82 1.16", "O 1.07 2.86 -1.14", "O 0.78 -2.73 -1.18", "O -0.83 2.71 1.25"], "next_state_found": {"method": "HSE06", "higher_by_eV": {"HSE06": 0.07}, "net_spin_μB": 2, "structure": "One Ti lies on a 6-fold site of Al, with 6 O at 2.05 to 2.19 Å, 1 Zr at 2.48 Å and 1 Al at 2.63 Å. One Zr lies on a 6-fold site of Al, with 6 O at 2.07 to 2.26 Å and 1 Ti at 2.48 Å. Those two atoms are 2.48 Å apart. Its largest moments, in μB, are 1.44 on Ti and 0.14 on Zr."}}, {"method": "HSE06", "charge": -3, "stable_for_fermi_levels_eV": null, "net_spin_μB": 1, "structure": "One Ti lies on a 6-fold site of Al, with 6 O at 1.97 to 2.22 Å. One Zr lies on a 6-fold site of Al, with 6 O at 2.01 to 2.30 Å. Those two atoms are 2.77 Å apart. Of the host's other atoms, these have drawn apart: Al–O from 1.97 to 2.86 Å, Al–O from 1.97 to 2.87 Å and Al–O from 1.97 to 2.71 Å. Its largest moments, in μB, are 1.32 on Ti and -0.43 on Zr. With opposed moments it may be a broken-symmetry stand-in, in which case the true spin state and the gaps to other spins may differ.", "energy_eV": {"HSE06": -5584.14}, "of_which_Kumagai_Oba_correction_eV": 0.826}, {"method": "HSE06", "charge": -4, "stable_for_fermi_levels_eV": null, "net_spin_μB": 2, "structure": "One Ti lies on a 6-fold site of Al, with 6 O at 2.09 to 2.17 Å, 1 Zr at 2.50 Å and 1 Al at 2.67 Å. One Zr lies on a 6-fold site of Al, with 6 O at 2.04 to 2.29 Å, 1 Ti at 2.50 Å and 1 Al at 2.61 Å. Those two atoms are 2.50 Å apart. Of the host's other atoms, these have drawn together: Al–Al from 3.85 to 2.57 Å. Of the host's other atoms, these have drawn apart: Al–O from 1.97 to 2.64 Å, Al–O from 1.97 to 2.85 Å, Al–O from 1.97 to 2.91 Å and Al–O from 1.97 to 2.58 Å. Its largest moments, in μB, are 1.48 on Ti and 0.16 on Zr.", "energy_eV": {"HSE06": -5575.859}, "of_which_Kumagai_Oba_correction_eV": 1.734}], "search": {"charges_tried": [-4, -3, -2, -1, 0, 1, 2, 3], "r2SCAN_relaxations_in_the_small_cell": 402, "r2SCAN_relaxations_in_the_main_cell": 54, "HSE06_relaxations": 26}, "host_crystal": {"lattice": "relaxed in r²SCAN", "primitive_cell_Å": ["-4.7587 0.0000 0.0000", "2.3794 -4.1212 0.0000", "-2.3794 1.3737 4.3315"], "atoms_Å": ["Al -4.7587 0.0000 1.9243", "Al 0.0000 -2.7474 2.4072", "Al -2.3794 -1.3737 0.2415", "Al -2.3794 -1.3737 4.0901", "O -3.3008 0.0000 3.2487", "O -1.4579 -2.7474 1.0829", "O -3.1083 -2.8586 3.2487", "O -1.6504 0.1112 1.0829", "O -0.7289 -1.2626 3.2487", "O -4.0298 -1.4849 1.0829"], "static_permittivity_in_r2SCAN_xx_yy_zz": [9.3, 9.3, 11.3], "supercells": {"small": {"atoms": 80, "nearest_image_Å": 9.5}, "main": {"atoms": 190, "nearest_image_Å": 12.7, "matrix": [[-2, -3, -1], [0, 2, -1], [3, 0, -1]], "k_point": [0.23, -0.23, -0.25]}, "large": {"atoms": 380, "nearest_image_Å": 16.1}}}, "notes_on_the_results": {"notes_with_values_in_HSE06_unless_they_name_another_method": ["Ti_Al–Zr_Al(-2) has another spin within 0.1 eV, so its spin is undecided.", "Zr_Al(-3) has a state in which atoms of the host have left their sites to take the further electrons, which isn't counted. It would lie under the more positive charges for a Fermi level above 8.06 eV.", "Zr_Al(-2) has a state in which atoms of the host have left their sites to take the further electrons, which isn't counted. It would lie under the more positive charges for a Fermi level above 8.03 eV."]}, "run_times": ["search of many r²SCAN relaxations, four at a time, in the small cell, 12 runs (80 atoms): 367 to 1,693 s each on 16 vCPUs (AMD EPYC, Intel Xeon).", "r²SCAN relaxation, in the main cell, 56 runs: 32 to 235 s each on 8 vCPUs (AMD EPYC, Intel Xeon).", "HSE06 band edges, in the primitive cell (10 atoms): 9 s on 32 vCPUs (AMD EPYC).", "r²SCAN band edges, in the primitive cell, 2 runs (10 atoms): 8 to 29 s each on 32 vCPUs (AMD EPYC).", "HSE06 relaxation, in the main cell, 27 runs: 5 to 18 s each on one H100.", "r²SCAN relaxation, in the large cell: 32 s on 32 vCPUs (AMD EPYC).", "r²SCAN relaxation, in the large cell, 5 runs: 6 to 9 s each on one H100.", "PBE0 relaxation, in the main cell, 6 runs: 5 to 9 s each on one H100.", "PBE0 band edges, in the primitive cell (10 atoms): 10 s on 32 vCPUs (AMD EPYC)."]}